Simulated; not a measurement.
{"formula": "Hf2N2S", "space_group": "P-3m1", "property": "shifts of the vibrations at Γ with pressure", "method": {"name": "harmonic modes at Γ, from force constants by perturbation theory in r²SCAN, in cells with 2% less and more volume, with the shape and atoms relaxed", "program": "The DFT code, with our own scripts for the modes and their slopes", "known_error": "In our tests on 14 insulators without moments, half of 62 measured slopes, all under 10 cm⁻¹ per GPa, were met within 0.4, and nine in ten within 1.1."}, "notes": ["A Grüneisen parameter is −d ln ν/d ln V, and a slope is that times the frequency over the bulk modulus, both at zero pressure and 0 K.", "In our tests, two codes' Grüneisen parameters differed by up to 0.15 for lines above 170 cm⁻¹, and mostly by up to 0.4 for those from 90 to 150, and none under 90 was compared. For a line near 90 cm⁻¹ that pressure softens fast, they were −5.9 and −4.4.", "Polar modes are taken at their transverse frequencies.", "The values leave out spin–orbit coupling.", "The remaining notes are on the crystal's structure and ground state.", "A real form can lie above another if it is made at high pressure or temperature. DFT can also misrank two forms, as r²SCAN puts rutile above anatase, and hcp Co above bcc.", "The gap in r²SCAN is typically 20 to 30% too narrow, by our tests."], "caution": "The crystal's structure or ground state is in some doubt; see the notes after the results.", "values": {"highest_mode_slope_cm-1_per_GPa": 4.4, "highest_mode_gruneisen_parameter": 1.26, "least_gruneisen_parameter_of_modes_from_50_cm-1": 0.69, "modes": [{"frequency_cm-1": 121, "symmetry": "Eg", "allowed_in": "Raman", "gruneisen_parameter": 0.9, "slope_cm-1_per_GPa": 0.6, "kinetic_energy_and_motion": "Hf 98%"}, {"frequency_cm-1": 168, "symmetry": "Eu", "allowed_in": "infrared", "gruneisen_parameter": 3.6, "slope_cm-1_per_GPa": 3.4, "kinetic_energy_and_motion": "S 92%"}, {"frequency_cm-1": 202, "symmetry": "A1g", "allowed_in": "Raman", "gruneisen_parameter": 0.92, "slope_cm-1_per_GPa": 1.1, "kinetic_energy_and_motion": "Hf 100%"}, {"frequency_cm-1": 226, "symmetry": "A2u", "allowed_in": "infrared", "gruneisen_parameter": 4.16, "slope_cm-1_per_GPa": 5.3, "kinetic_energy_and_motion": "S 80%"}, {"frequency_cm-1": 524, "symmetry": "Eu", "allowed_in": "infrared", "gruneisen_parameter": 1.43, "slope_cm-1_per_GPa": 4.2, "kinetic_energy_and_motion": "N 93%; stretches Hf–N"}, {"frequency_cm-1": 548, "symmetry": "A2u", "allowed_in": "infrared", "gruneisen_parameter": 0.69, "slope_cm-1_per_GPa": 2.1, "kinetic_energy_and_motion": "N 85%; stretches Hf–N"}, {"frequency_cm-1": 603, "symmetry": "A1g", "allowed_in": "Raman", "gruneisen_parameter": 0.75, "slope_cm-1_per_GPa": 2.6, "kinetic_energy_and_motion": "N 100%; stretches Hf–N"}, {"frequency_cm-1": 620, "symmetry": "Eg", "allowed_in": "Raman", "gruneisen_parameter": 1.26, "slope_cm-1_per_GPa": 4.4, "kinetic_energy_and_motion": "N 98%; stretches Hf–N"}], "bulk_modulus_GPa": 177, "percent_change_of_axes_for_1_percent_of_volume": {"a": 0.3, "c": 0.41}}, "structure": {"cell": {"a": 3.579, "c": 6.418}, "sites": [["Hf", "2d", "1/3", "2/3", 0.2966], ["N", "2d", "1/3", "2/3", 0.6342], ["S", "1a", 0, 0, 0]], "relaxed_in": "r²SCAN", "starting_structure": "a calculated one from the Materials Project"}, "ground_state": {"method": "r²SCAN", "program": "dft", "energy_above_hull_meV_per_atom": 15, "magnetic_order": "none"}, "notes_on_the_results": {"notes": ["A separate calculation of its harmonic spectrum, by frozen waves, found no imaginary mode at its own wavevectors.", "The remaining notes are on the crystal's structure and ground state.", "The crystal lies 15 meV per atom above another structure of this formula, one built by analogy with a form of Zr₂N₂S, in space group P6_3/mmc."]}, "run_times": {"this_property": ["r²SCAN relaxation in a fixed cell, 5 runs (5 atoms, 648 k-points): from 8 s (1 step) to 15 s (4 steps) on 4 vCPUs (AMD EPYC), summing to 59 s.", "r²SCAN DFPT Γ-point phonons with their ground state, 3 runs (5 atoms, 243 k-points): 21 to 33 s each on 4 vCPUs (AMD EPYC), summing to 76 s.", "Together these used 9.0 vCPU-minutes."]}}